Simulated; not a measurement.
{"material": "amorphous Sn₃₈Ga₃₃Zn₂₉ oxide", "family": "amorphous oxide semiconductors", "design": {"base": "Ga", "second": "Sn", "second_percent": 38, "third": "Zn", "third_percent": 29, "fourth": null, "fourth_percent": 0}, "nominal_atomic_percent": {"Ga": 12.97, "O": 60.71, "Sn": 14.93, "Zn": 11.39}, "method": "One cell of this glass, which learned potentials quenched from the melt and DFT then relaxed. One cell's values scatter about the glass's. Springs kept the hot anions from pairing. So fast a quench leaves more disorder than a real glass has, and the composition may really crystallise or unmix. VASP then calculated the cells in r²SCAN+rVV10 at one k-point, without spin. A cell counts as relaxed if no force is over 0.15 eV/Å. A learned potential proposes how the ions follow a strain or a field, and directions in which it slides are pinned. That can leave one cell's modulus a fifth too high. The moduli are Voigt's averages, an upper bound. Neighbours are counted within 1.32 times the cation's usual distance to its three nearest anions, and their means are over the cations. The mean bond length averages each kind of bond's median. The formation energy is from the elements' crystals and molecules, whose runs had their own cutoff and k-meshes, with no correction. The electrons' responses are plain r²SCAN's. The spectrum is of independent electrons on a finer mesh, with the empty bands raised by HSE06's shift. Tauc's line is fitted where α is 30,000 to 200,000 per cm, and no gap is given where it ends well below the cells' lowest transitions. The index is at 633 nm, from ε∞ in a finite field, with that spectrum's dispersion.", "check_against_measurements": {"summary": "Against measurements on dense films and bulk glasses of oxides and oxynitrides, this method's mean error, and its root-mean-square error in a change, were: density 1% low and 5% (45 cases); Young's modulus 18% low and 21% (29 cases); index 1% high and 3% (34 cases); dielectric constant κ 3% low and 37% (76 cases); Tauc gap 13% low and 23% (31 cases, and 1 with no value). Over amorphous materials of all sorts, they were 1% high and 2% for 50 bond lengths, and 1% high and 13% for 53 coordination numbers. No formation energy or thermal conductivity was compared.", "properties": {"density": {"bar": "met", "least_change_taken_as_resolved": "12%"}, "Young's modulus": {"bar": "missed, with an error in a change of 21% (23% among films), against a bar of 11% and 64% for predicting no change", "least_change_taken_as_resolved": "26%"}, "refractive index": {"bar": "missed, with an error in a change of 4.1% among films, against a bar of 3.5% and 19% for predicting no change", "least_change_taken_as_resolved": "7%"}, "dielectric constant κ": {"bar": "missed, with an error in a change of 37% (45% among films), against a bar of 15% and 90% for predicting no change", "least_change_taken_as_resolved": "57%"}, "mean bond length": {"bar": "missed, with an error in a change of 2.7% among films, against a bar of 2% and 22% for predicting no change", "least_change_taken_as_resolved": "4%"}, "mean coordination number": {"bar": "missed, with an error in a change of 13% (15% among films), against a bar of 10% and 69% for predicting no change", "least_change_taken_as_resolved": "17%"}}}, "atoms_in_the_cell": {"Ga": 14, "O": 62, "Sn": 15, "Zn": 11}, "density_g_per_cm3": 6.086, "youngs_modulus_gpa": 124.652, "mean_coordination": 5.1, "mean_bond_length_angstrom": 2.002, "formation_energy_ev_per_atom": -1.802, "bulk_modulus_gpa": 114.494, "shear_modulus_gpa": 47.269, "failures": [], "structure_from_the_learned_potential": {"cubic_cell_side_angstrom": 10.703, "positions_angstrom": {"Ga": [[0.278, 3.327, 5.853], [10.009, 8.27, 8.347], [2.099, 7.107, 9.515], [4.058, 0.702, 2.325], [0.286, 3.419, 2.213], [8.424, 3.668, 0.411], [9.025, 0.193, 9.362], [5.223, 1.51, 7.851], [6.212, 5.97, 0.569], [6.289, 7.388, 5.156], [0.804, 4.16, 10.059], [8.947, 5.694, 6.222], [3.918, 8.593, 3.771], [3.168, 2.41, 0.004]], "O": [[1.666, 5.31, 8.849], [9.436, 3.939, 6.615], [4.425, 5.157, 7.273], [0.787, 7.707, 2.849], [1.298, 6.702, 5.631], [8.211, 1.33, 5.223], [5.716, 9.023, 4.167], [8.447, 9.13, 8.892], [8.948, 7.882, 1.0], [5.144, 4.914, 1.739], [4.784, 6.319, 4.9], [7.327, 7.125, 3.596], [3.989, 7.69, 2.178], [5.136, 9.056, 9.053], [10.453, 1.765, 3.184], [1.662, 2.636, 9.168], [2.53, 10.633, 7.332], [6.321, 3.123, 7.21], [8.113, 0.269, 0.268], [0.573, 3.906, 4.086], [3.01, 10.003, 3.002], [3.105, 7.46, 7.945], [7.345, 2.182, 1.826], [0.271, 7.661, 9.784], [6.634, 5.79, 9.411], [10.67, 9.278, 7.006], [0.571, 1.549, 6.27], [10.354, 5.281, 2.109], [4.328, 6.632, 10.483], [3.161, 8.628, 5.45], [9.316, 6.701, 7.694], [4.518, 1.354, 9.637], [3.78, 2.332, 7.053], [0.023, 10.323, 1.659], [1.945, 4.045, 6.222], [1.73, 3.645, 0.953], [7.108, 2.941, 10.029], [1.769, 6.299, 0.534], [4.682, 2.29, 1.409], [5.388, 10.699, 6.613], [2.491, 0.961, 1.105], [9.171, 1.095, 7.761], [0.129, 10.69, 9.53], [9.502, 6.047, 4.564], [6.766, 0.617, 8.743], [5.276, 10.372, 1.156], [2.627, 8.847, 10.38], [2.544, 5.331, 3.292], [7.706, 5.108, 1.306], [5.699, 8.038, 6.902], [4.562, 3.525, 4.426], [3.988, 3.897, 9.736], [6.339, 7.849, 0.825], [7.073, 4.098, 4.145], [0.253, 10.054, 4.586], [2.539, 1.633, 3.98], [9.828, 2.591, 0.904], [5.455, 1.146, 3.637], [7.877, 9.571, 6.028], [7.112, 5.924, 6.214], [9.705, 4.622, 10.018], [7.987, 10.25, 3.056]], "Sn": [[5.692, 4.556, 5.702], [4.504, 8.671, 0.326], [1.225, 0.325, 3.122], [3.867, 9.22, 7.298], [6.233, 1.229, 0.08], [3.384, 5.839, 1.597], [9.708, 0.102, 6.023], [6.81, 9.508, 7.818], [6.694, 0.042, 4.728], [9.098, 0.923, 1.921], [7.565, 8.496, 2.233], [2.909, 3.912, 7.988], [0.678, 5.991, 3.885], [0.018, 7.132, 1.12], [5.842, 3.15, 2.878]], "Zn": [[2.674, 1.236, 5.87], [3.158, 6.449, 6.03], [1.109, 8.599, 5.548], [5.816, 3.988, 9.049], [8.529, 5.799, 9.129], [8.125, 2.505, 6.915], [8.246, 5.407, 3.19], [1.071, 0.974, 8.21], [2.669, 3.621, 4.306], [1.39, 10.257, 0.177], [5.057, 6.709, 8.46]]}}, "structure_relaxed_by_dft": {"cubic_cell_side_angstrom": 10.683, "positions_angstrom": {"Ga": [[0.27, 3.318, 5.84], [10.002, 8.284, 8.342], [2.095, 7.093, 9.495], [4.042, 0.702, 2.346], [0.294, 3.411, 2.214], [8.406, 3.649, 0.419], [8.981, 0.197, 9.35], [5.213, 1.51, 7.828], [6.199, 5.961, 0.563], [6.29, 7.383, 5.139], [0.801, 4.152, 10.048], [8.939, 5.697, 6.217], [3.905, 8.535, 3.765], [3.161, 2.399, 0.003]], "O": [[1.659, 5.301, 8.826], [9.415, 3.938, 6.617], [4.412, 5.149, 7.253], [0.812, 7.718, 2.86], [1.288, 6.687, 5.634], [8.188, 1.335, 5.207], [5.7, 9.017, 4.152], [8.411, 9.096, 8.893], [8.933, 7.875, 1.01], [5.141, 4.89, 1.745], [4.77, 6.321, 4.878], [7.323, 7.119, 3.578], [3.971, 7.651, 2.155], [5.119, 9.049, 9.039], [10.436, 1.753, 3.192], [1.661, 2.623, 9.159], [2.53, 10.619, 7.331], [6.302, 3.116, 7.19], [8.078, 0.255, 0.291], [0.563, 3.903, 4.075], [2.997, 9.957, 2.996], [3.092, 7.443, 7.924], [7.363, 2.207, 1.834], [0.268, 7.656, 9.781], [6.634, 5.778, 9.385], [10.658, 9.279, 6.986], [0.578, 1.535, 6.246], [10.342, 5.291, 2.096], [4.321, 6.608, 10.452], [3.147, 8.622, 5.446], [9.315, 6.707, 7.685], [4.5, 1.335, 9.618], [3.762, 2.331, 7.034], [0.002, 10.285, 1.65], [1.94, 4.048, 6.207], [1.764, 3.654, 0.967], [7.089, 2.921, 10.01], [1.76, 6.285, 0.532], [4.684, 2.278, 1.399], [5.376, 10.68, 6.591], [2.467, 0.958, 1.11], [9.148, 1.09, 7.736], [0.11, 10.635, 9.5], [9.491, 6.062, 4.556], [6.762, 0.613, 8.727], [5.268, 10.346, 1.168], [2.619, 8.835, 10.356], [2.547, 5.333, 3.303], [7.7, 5.107, 1.303], [5.683, 8.022, 6.889], [4.557, 3.513, 4.417], [3.984, 3.894, 9.719], [6.328, 7.841, 0.812], [7.074, 4.093, 4.139], [0.224, 10.023, 4.552], [2.55, 1.618, 3.952], [9.836, 2.57, 0.889], [5.456, 1.156, 3.629], [7.864, 9.544, 6.018], [7.097, 5.919, 6.205], [9.684, 4.599, 9.995], [7.97, 10.243, 3.063]], "Sn": [[5.681, 4.551, 5.685], [4.49, 8.652, 0.327], [1.224, 0.302, 3.101], [3.854, 9.2, 7.287], [6.21, 1.217, 0.085], [3.369, 5.788, 1.581], [9.687, 0.104, 5.996], [6.793, 9.485, 7.806], [6.674, 0.045, 4.727], [9.08, 0.924, 1.929], [7.542, 8.499, 2.222], [2.9, 3.906, 7.972], [0.683, 5.989, 3.88], [0.031, 7.151, 1.133], [5.84, 3.15, 2.87]], "Zn": [[2.667, 1.224, 5.851], [3.143, 6.429, 6.027], [1.103, 8.588, 5.527], [5.814, 3.99, 9.023], [8.535, 5.82, 9.138], [8.107, 2.509, 6.911], [8.253, 5.404, 3.177], [1.063, 0.961, 8.197], [2.663, 3.61, 4.305], [1.376, 10.235, 0.171], [5.058, 6.689, 8.434]]}}, "run_times": ["melt and quench on the learned potential PET-MAD-S 1.6 (with VASP's single points, to correct its pressure), 6 runs (97 to 104 atoms): 2,025 to 5,098 s each on 16 vCPUs (AMD EPYC, Intel Xeon).", "r²SCAN+rVV10 relaxation in VASP, 6 runs (97 to 104 atoms): 648 to 1,503 s each on 16 vCPUs (AMD EPYC, Intel Xeon).", "r²SCAN response to a field in VASP, 4 runs (97 to 104 atoms): 1,351 to 3,878 s each on 16 vCPUs (AMD EPYC, Intel Xeon).", "r²SCAN+rVV10 force constants in VASP, 4 runs (97 to 104 atoms): 1,367 to 3,529 s each on 16 vCPUs (AMD EPYC, Intel Xeon).", "r²SCAN+rVV10 elastic constants in VASP, 6 runs (97 to 104 atoms): 2,272 to 4,604 s each on 16 vCPUs (AMD EPYC, Intel Xeon).", "HSE06 levels in VASP, 4 runs (97 to 104 atoms): 210 to 944 s each on 16 vCPUs (AMD EPYC, Intel Xeon).", "r²SCAN optical spectrum in VASP, 4 runs (97 to 104 atoms): 1,124 to 2,834 s each on 16 vCPUs (AMD EPYC, Intel Xeon)."]}